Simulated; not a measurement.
{"formula": "Rb2PtCl6", "space_group": "Fm-3m", "property": "point defect", "of": {"defect": "Ni on Pt's site"}, "method": {"name": "DD-RSH-CAM supercell at one k-point, with the atoms held where r²SCAN+rVV10 left them after a search in PBEsol, and corrected for its size", "program": "VASP 6.6.1, with our DFT code for the band gap and the permittivities, and pydefect 0.10.1 for the correction", "known_error": "Only four levels of V to Ni in semiconductors were checked, which were 0.5 eV from measured ones on average and up to 1.2."}, "notes": ["Charges from 0 to −4 were calculated, in a supercell of 54 atoms whose images lie 12.0 Å apart. There, at one mean-value k-point, away from Γ, VASP relaxed 24 defect structures with PBEsol, and then, with r²SCAN+rVV10, the best at each charge that the defect held. A relaxation stops, often at its first step in the second functional, once it is predicted to gain under 4 meV more in the first or 8 meV in the second, and that gain is counted. One that runs out of steps may have up to 50 meV left. The size correction (after Kumagai and Oba) uses a static permittivity of 5.4.", "Only the nearest neighbours are listed, so longer bonds may be left out.", "The remaining notes are on the crystal's structure and ground state.", "In our tests on compounds of Rh, Ir, Pd, Pt or Au with oxygen or a halogen, the gap in r²SCAN+rVV10 was typically 30 to 50% narrower than HSE06's, which may itself be too wide.", "With spin–orbit coupling a gap in r²SCAN+rVV10 is usually too narrow, so it needn't be nearer the real one than the gap without."], "caution": "Some of these results are doubtful; see the notes after them.", "values": {"host_band_gap_eV": 4.88, "stable_charges": [0, -1, -2], "further_charges_may_be_stable": true, "transition_levels": [{"charges": "0/-1", "above_valence_band_eV": 1.13, "below_conduction_band_eV": 3.75}, {"charges": "-1/-2", "above_valence_band_eV": 2.95, "below_conduction_band_eV": 1.93}]}, "structure": {"cell": {"a": 9.824}, "sites": [["Rb", "8c", 0.25, 0.25, 0.25], ["Pt", "4a", 0, 0, 0], ["Cl", "24e", 0.2374, 0, 0]], "relaxed_in": "r²SCAN+rVV10", "starting_structure": "a measured one from the Crystallography Open Database"}, "ground_state": {"method": "r²SCAN+rVV10", "program": "our DFT code", "energy_above_hull_meV_per_atom": 0, "magnetic_order": "none"}, "notes_on_the_results": {"notes": ["VASP then ran DD-RSH-CAM on four of the defect's structures and on the perfect cell, with the atoms held. Those are the states that were stable in r²SCAN or might become so, with any other spin that lay lowest in PBEsol but that neither of the two could hold, and the hybrid hasn't tested any other charge. The valence-band top is the perfect cell's highest level, moved by r²SCAN's step from its k-point to the true top, and the gap of 4.9 eV is DD-RSH-CAM's by our DFT code. These values leave out spin–orbit coupling, which narrows the ground state's gap by 0.14 eV. DD-RSH-CAM's share of exact exchange falls from 100% at short range to 31% at long range, which is the inverse of the crystal's electronic permittivity, and is half way between at 0.4 Å. Where a band edge is made of d levels whose shell isn't full, DD-RSH-CAM's gap can be far too wide: by 1 to 3 eV in the monoxides from MnO to NiO (Liu et al., 2020, J. Phys.: Condens. Matter 32, 015502). In our tests it is 0.7 eV too wide in TiO₂, whose shell is empty, and in LiCoO₂, whose cobalt has no moment, it is 6.5 eV where HSE06 gives 4.2.", "As the Fermi level rises through the gap, the defect's charge goes from 0 to −1, then −2. (0/−1) lies 1.13 eV above the valence-band top and 3.75 eV below the conduction-band bottom. (−1/−2) lies 2.95 eV above the valence-band top and 1.93 eV below the conduction-band bottom. No positive state was found to be stable in the gap.", "Counting from the valence-band top, the study from r²SCAN+rVV10's energies, in HSE06's gap of 3.2 eV, has (0/−1) at 2.18 eV; (−1/−2) at 3.09 eV. That puts (0/−1) 0.98 eV and (−1/−2) 0.07 eV below HSE06's conduction-band bottom.", "At a charge of −2, with two unpaired electrons and 93% of the atoms' spin on one Ni, it has 6 Cl at 2.41 Å, where Pt had 6 Cl at 2.33 Å. At a charge of −1, with one unpaired electron and 70% of the atoms' spin on one Ni, it has 6 Cl at 2.23 to 2.45 Å, where Pt had 6 Cl at 2.33 Å. At a charge of 0, it has 6 Cl at 2.23 Å, where Pt had 6 Cl at 2.33 Å.", "At a charge of −4, DD-RSH-CAM leaves a force of 1.4 eV/Å, net of any in the perfect cell, on an atom of a localised state that misses being stable by 0.06 eV, so that state might gain up to some tenths of an eV by relaxing.", "Where Ni has a partly filled d or f shell, its levels are less sure, since its structures and spins come from semilocal functionals, and a hybrid too can misplace such a shell. No run was made at a positive charge, since the search stops where PBEsol shows no level of the defect's own for more holes, so such a state isn't ruled out.", "In the study in r²SCAN, the last electron at a charge of −2 is bound hardly more deeply, if at all, than one that traps itself in the perfect crystal, which gains 0.26 eV with its self-interaction avoided. So it may belong or pass to the host, and that charge may not be stable."]}, "run_times": {"this_property": ["Our DFT code, r²SCAN DFPT permittivity and Born charges with their ground state (9 atoms, 4×4×4 k-mesh, further k-points of its own for the field's response): 17 s on 4 vCPUs (AMD EPYC).", "Our DFT code, RPA@r²SCAN dielectric matrix at one q-point with its ground state (9 atoms, 4 k-points, 989 empty bands, 150 eV screening cutoff): 12 s on 16 vCPUs (Intel Xeon).", "Our DFT code, DD-RSH-CAM single point (9 atoms, 4×4×4 k-mesh): 26 s on 16 vCPUs (AMD EPYC).", "Our DFT code, r²SCAN single point, 2 runs (9 atoms): 5 s (4×4×4 k-mesh) and 9 s (6×6×6 k-mesh) on 4 vCPUs (AMD EPYC).", "Our DFT code, r²SCAN single point with band energies, 2 runs (9 atoms, 4×4×4 k-mesh): 6 s (bands at 3 k-points) and 9 s (bands at 20 k-points) on 4 vCPUs (AMD EPYC).", "Our DFT code, HSE06 single point (9 atoms, 4×4×4 k-mesh): 18 s on 16 vCPUs (AMD EPYC).", "Our DFT code, r²SCAN single point with band energies (9 atoms, 5×5×5 k-mesh, bands at 4 k-points): 9 s on 4 vCPUs (AMD EPYC).", "Our DFT code, r²SCAN DFPT Γ-point phonons, permittivity and Born charges with their ground state (9 atoms, 4×4×4 k-mesh, further k-points of its own for the field's response): 18 s on 16 vCPUs (AMD EPYC).", "pydefect, finite-size charge corrections, 28 runs: 2 to 3 s each on 4 vCPUs, summing to 59 s.", "Its runs, timed or not, include those on the perfect crystal, and the semilocal search for the defect's structures."]}}